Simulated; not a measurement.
{"subject": "A step of wet etching: the Si–O bond of Si(OH)₂F–OSi(OH)₃, attacked in water by HF, with 6 further water molecules", "context": "The cluster is a free molecule that stands for one site of SiO₂, with no lattice to hold it. The etchant is met in dilute HF. Clusters and etchants are crossed systematically, so this needn't be a workable etch, and one step's rate isn't a film's etch rate.", "cluster_smiles": "O[Si](O)(O)[O:2][Si:1](O)(O)F", "etchant_smiles": "[FH:3]", "numbered_atoms": "1 is the centre, 2 leaves it, and 3 or an atom like it attacks. Protons on N, O, S and halogens are free to move, so the names are of the starting forms.", "total_charge": 0, "method": {"search": "A learned potential (OrbMol-v2), with a correction for the solvent that we fitted to DFT, searched at random for the complexes, intermediates and saddles, with protons passing directly or by way of the other molecules. It kept only paths on which the named etchant breaks the named bond, though a water may bind the centre too, and which leave the cluster's other bonds whole. So an attack by another of the molecules, on another bond or on a capping group may be faster. Most of that search ran on a quicker network that we taught to copy the potential, which then refined the lowest. All structures are closed shells, so no path by way of radicals, or of the solid's own electrons and holes, was searched.", "structures_and_vibrations": "B3LYP-D4 in PySCF, in a C-PCM continuum of water with SMD's radii (but at least 2 Å for metals), then converged the lowest candidates, followed each saddle downhill to both its ends by relaxations in short steps, and gave the vibrations, by differences of its forces. Its basis is def2-SVP on H to F, and def2-TZVP on heavier atoms without the main groups' f functions, with diffuse functions on N, chalcogens and halogens. Every structure, vibration and energy here is from DFT or beyond. ", "energies": "Final energies are single points by PySCF, in the def2-TZVPD basis with density fitting, in SMD's continuum of water at 25 °C, with SMD18's radii for Br and I and at least 2 Å for each metal. Elements past Kr have def2's scalar-relativistic core potentials, and there is no other relativity, no spin–orbit coupling and no counterpoise correction. The second continuum is C-PCM, with 1.2 times the van der Waals radii (1.32 Å for H, and at least 2.4 Å for metals) and no surface tensions. The values in a vacuum are on the same structures. There most ions with two or more negative charges don't bind their last electrons, which only the basis holds in. CCSD(T) is a composite estimate of its basis limit in a vacuum, with ωB97M-V's solvation energy added: Hartree–Fock in quadruple zeta, MP2's correlation extrapolated from triple and quadruple zeta (both by PySCF), and Psi4's DLPNO-CCSD(T) less its local MP2 in triple zeta, with its normal cut-offs, but for a tight one on pairs and looser ones on triples. The bases are jun-cc-pV(n+d)Z for H, B to F and Al to Cl, cc-pwCVnZ for the d block, and aug-cc-pwCVnZ less its highest diffuse shell for the heavier p block, with core potentials from Cu on. The d block's outer cores and the heavier p block's d shells are correlated, and other cores are frozen. On 14 small reactions of ours, the local approximation was 0.014 eV (0.6% of their mean size) from canonical CCSD(T) on average, and at most 0.04 eV (3%), and bound every complex a little too weakly.", "charges_and_bond_orders": "Charges, Wiberg's bond orders (both in intrinsic atomic orbitals) and frontier levels are ωB97M-V's in SMD. Atoms are numbered by their lines in that point's own structure, and angles are in degrees.", "free_energies": "A free energy adds to each method's energy the zero-point and thermal terms of a rigid rotor and harmonic oscillator, with Grimme's free-rotor entropy for soft modes, at 1 mol/L. Each state is the lowest arrangement that was found for it, with no symmetry number or entropy of conformers, so values are for one bond. Changes of conformer and of hydrogen bonds, the moves of protons away from an intermediate's centre or within the reactants' and products' complexes, and a metal's uptake of water are all taken to be fast.", "barriers_and_rates": "The barrier is the largest rise in free energy along the path, from the separate reactants, their complex, or any intermediate that is reached before that rise's top. B3LYP-D4, with estimated thermal terms, judges which minima off the path are so reached. But where such a minimum seemed deep enough to raise the barrier, and its way in lay within about 30 kJ/mol of that top, ωB97M-V at 25 °C settles it for all methods. Every method's barrier is along the path that is lowest by ωB97M-V, which needn't be its own lowest. Rates are Eyring's, with no tunnelling or recrossing. The continuum is that of pure water at 25 °C at every temperature, which is a rough stand-in for a hot or concentrated bath, and its own entropy is counted in the energy. Bringing molecules together costs a gas's entropy here, so a barrier from the separate reactants probably grows too fast with temperature, by roughly 15 kJ/mol in 100 K, and these rates give no reliable activation energy."}, "known_errors": "These calculations missed their check against measurements, in every method. On 31 measured rates of molecules in water, ωB97M-V's barriers are 13 kJ/mol (17%) off on average, which is over a hundredfold in rate. It orders 49 of 53 clearly different pairs of molecules' rates rightly, but its differences are about as far off as the measured ones are large. Against 19 etch rates of Si, Ge and their compounds, each taken as one site's barrier, it's 27 kJ/mol (30%) off, and orders only 16 of 21 clear pairs rightly, so it doesn't predict selectivities. Its 22 activation energies are 30 kJ/mol (51%) too low on average. No molecule tested an oxidation, fluoride's attack on Si, or any bond of Si or Ge but Si–O, and nothing tested HfO₂, ZrO₂, a low-k film or any III–V compound but AlN. For Si–O bonds, ωB97M-V's barriers are 13 kJ/mol (19%) too high on average for four methylsiloxanes with H₃O⁺ and OH⁻, but 30 (30%) too low against six etch rates of silica. In our own tests, three new searches in place of the one, with an earlier and less thorough way of following them up, moved 102 barriers by 4 kJ/mol (6%) on average, 13 of them by over 10, and by at most 26. Converging and vibrating the structures again in a triple-zeta basis on every atom moved 21 smaller cases' barriers by 1.2 kJ/mol (1.4%) on average, and by at most 4. The forces leave out the grid's response. Adding it, on a finer grid, moved 34 structures' free energies by 0.3 kJ/mol on average (0.4% of a typical barrier), and by at most 3.", "separate_reactants": {"about": "The zero of every level is the cluster alone at 1 mol/L, and the etchant together with its waters at 1 mol/L, each in the continuum.", "cluster": {"centre": "Si6", "centre's_charge": 2.04, "centre's_neighbours": [{"atoms": "Si6–O5", "group": "O(Si), which leaves", "length_ang": 1.609, "bond_order": 0.73, "charge": -1.03, "hydrogen_bonds_accepted": 0}, {"atoms": "Si6–O7", "group": "OH", "length_ang": 1.621, "bond_order": 0.78, "charge": -0.91, "hydrogen_bonds_accepted": 0, "angle_from_the_leaving_atom": 114}, {"atoms": "Si6–O8", "group": "OH", "length_ang": 1.618, "bond_order": 0.78, "charge": -0.91, "hydrogen_bonds_accepted": 0, "angle_from_the_leaving_atom": 109}, {"atoms": "Si6–F9", "group": "F", "length_ang": 1.608, "bond_order": 0.63, "charge": -0.58, "hydrogen_bonds_accepted": 0, "angle_from_the_leaving_atom": 106}], "highest_filled_eV": -11.588, "lowest_empty_eV": 0.46, "imaginary_modes_counted_as_real_per_cm": ["20i"]}, "etchant_with_its_waters": {"molecules": "HF + 6 H₂O", "highest_filled_eV": -11.589}}, "mechanism": "associative: the centre takes a new group, and the bond breaks afterwards", "lowest_path_found": [{"point": "the reactants' complex", "molecules": "Si₂H₅O₆F + HF + 6 H₂O", "free_energy_at_25_C_kJ_per_mol": {"ωB97M-V": 5.3, "PBE0-D3(BJ)": -0.3, "r²SCAN-D4": -2.4, "LC-ωPBE-D3(BJ)": 9.8, "ωB97M-V in C-PCM": 7.2}, "energy_without_thermal_terms_by_ωB97M-V_kJ_per_mol": -78.2, "centre": "Si6", "centre's_charge": 2.0, "centre's_neighbours": [{"atoms": "Si6–O5", "group": "O(Si), which leaves", "length_ang": 1.615, "bond_order": 0.73, "charge": -1.03, "hydrogen_bonds_accepted": 0}, {"atoms": "Si6–O7", "group": "OH", "length_ang": 1.609, "bond_order": 0.81, "charge": -0.93, "hydrogen_bonds_accepted": 0, "angle_from_the_leaving_atom": 113}, {"atoms": "Si6–O8", "group": "OH", "length_ang": 1.627, "bond_order": 0.76, "charge": -0.91, "hydrogen_bonds_accepted": 1, "angle_from_the_leaving_atom": 112}, {"atoms": "Si6–F9", "group": "F", "length_ang": 1.612, "bond_order": 0.62, "charge": -0.59, "hydrogen_bonds_accepted": 0, "angle_from_the_leaving_atom": 106}]}, {"point": "saddle 1", "what": "Between the two ends of its descents, Si6–F10 forms.", "unstable_mode_per_cm": "180i", "that_mode_mostly_changes": ["Si6–F10"], "free_energy_at_25_C_kJ_per_mol": {"ωB97M-V": 29.5, "PBE0-D3(BJ)": 30.5, "r²SCAN-D4": 21.4, "LC-ωPBE-D3(BJ)": 35.5, "ωB97M-V in C-PCM": 40.9}, "energy_without_thermal_terms_by_ωB97M-V_kJ_per_mol": -60.7, "centre": "Si6", "centre's_charge": 1.97, "centre's_neighbours": [{"atoms": "Si6–O5", "group": "O(Si), which leaves", "length_ang": 1.62, "bond_order": 0.7, "charge": -1.02, "hydrogen_bonds_accepted": 0}, {"atoms": "Si6–O7", "group": "OH", "length_ang": 1.647, "bond_order": 0.73, "charge": -0.89, "hydrogen_bonds_accepted": 1, "angle_from_the_leaving_atom": 115}, {"atoms": "Si6–O8", "group": "OH", "length_ang": 1.639, "bond_order": 0.76, "charge": -0.91, "hydrogen_bonds_accepted": 0, "angle_from_the_leaving_atom": 119}, {"atoms": "Si6–F9", "group": "F", "length_ang": 1.641, "bond_order": 0.56, "charge": -0.62, "hydrogen_bonds_accepted": 0, "angle_from_the_leaving_atom": 100}, {"atoms": "Si6–F10", "group": "F", "length_ang": 2.211, "bond_order": 0.2, "charge": -0.63, "hydrogen_bonds_accepted": 2, "angle_from_the_leaving_atom": 84}]}, {"point": "intermediate 1", "what": "an adduct", "molecules": "Si₂H₅O₆F₂⁻ + H₃O⁺ + 5 H₂O", "free_energy_at_25_C_kJ_per_mol": {"ωB97M-V": 5.1, "PBE0-D3(BJ)": 8.8, "r²SCAN-D4": -1.7, "LC-ωPBE-D3(BJ)": 11.1, "ωB97M-V in C-PCM": 15.5}, "energy_without_thermal_terms_by_ωB97M-V_kJ_per_mol": -88.5, "centre": "Si6", "centre's_charge": 1.94, "centre's_neighbours": [{"atoms": "Si6–O5", "group": "O(Si), which leaves", "length_ang": 1.655, "bond_order": 0.66, "charge": -1.03, "hydrogen_bonds_accepted": 0}, {"atoms": "Si6–O7", "group": "OH", "length_ang": 1.679, "bond_order": 0.69, "charge": -0.89, "hydrogen_bonds_accepted": 1, "angle_from_the_leaving_atom": 116}, {"atoms": "Si6–O8", "group": "OH", "length_ang": 1.684, "bond_order": 0.69, "charge": -0.89, "hydrogen_bonds_accepted": 1, "angle_from_the_leaving_atom": 116}, {"atoms": "Si6–F9", "group": "F", "length_ang": 1.721, "bond_order": 0.47, "charge": -0.62, "hydrogen_bonds_accepted": 1, "angle_from_the_leaving_atom": 91}, {"atoms": "Si6–F10", "group": "F", "length_ang": 1.732, "bond_order": 0.48, "charge": -0.65, "hydrogen_bonds_accepted": 0, "angle_from_the_leaving_atom": 93}]}, {"point": "saddle 2", "what": "Between the two ends of its descents, H29 moves from O14 to O5.", "unstable_mode_per_cm": "460i", "that_mode_mostly_changes": ["O14–H29", "O5–H29"], "free_energy_at_25_C_kJ_per_mol": {"ωB97M-V": 30.9, "PBE0-D3(BJ)": 31.2, "r²SCAN-D4": 21.2, "LC-ωPBE-D3(BJ)": 37.0, "ωB97M-V in C-PCM": 34.3}, "energy_without_thermal_terms_by_ωB97M-V_kJ_per_mol": -49.5, "centre": "Si6", "centre's_charge": 1.98, "centre's_neighbours": [{"atoms": "Si6–O5", "group": "OH(Si), which leaves", "length_ang": 1.895, "bond_order": 0.4, "charge": -0.91, "hydrogen_bonds_accepted": 0}, {"atoms": "Si6–O7", "group": "OH", "length_ang": 1.671, "bond_order": 0.68, "charge": -0.88, "hydrogen_bonds_accepted": 1, "angle_from_the_leaving_atom": 86}, {"atoms": "Si6–O8", "group": "OH", "length_ang": 1.641, "bond_order": 0.76, "charge": -0.93, "hydrogen_bonds_accepted": 0, "angle_from_the_leaving_atom": 93}, {"atoms": "Si6–F9", "group": "F", "length_ang": 1.634, "bond_order": 0.59, "charge": -0.6, "hydrogen_bonds_accepted": 0, "angle_from_the_leaving_atom": 86}, {"atoms": "Si6–F10", "group": "F", "length_ang": 1.687, "bond_order": 0.53, "charge": -0.64, "hydrogen_bonds_accepted": 0, "angle_from_the_leaving_atom": 175}], "other_changing_bonds": [{"atoms": "O5–H29", "length_ang": 1.161, "bond_order": 0.46}, {"atoms": "O14–H29", "length_ang": 1.273, "bond_order": 0.36}], "other_imaginary_modes_counted_as_real_per_cm": ["5i"]}, {"point": "intermediate 2", "what": "an adduct", "molecules": "Si₂H₆O₆F₂ + 6 H₂O", "free_energy_at_25_C_kJ_per_mol": {"ωB97M-V": 29.4, "PBE0-D3(BJ)": 32.4, "r²SCAN-D4": 23.8, "LC-ωPBE-D3(BJ)": 38.0, "ωB97M-V in C-PCM": 30.6}, "energy_without_thermal_terms_by_ωB97M-V_kJ_per_mol": -53.8, "centre": "Si6", "centre's_charge": 1.99, "centre's_neighbours": [{"atoms": "Si6–O5", "group": "OH(Si), which leaves", "length_ang": 1.968, "bond_order": 0.35, "charge": -0.87, "hydrogen_bonds_accepted": 0}, {"atoms": "Si6–O7", "group": "OH", "length_ang": 1.663, "bond_order": 0.69, "charge": -0.88, "hydrogen_bonds_accepted": 1, "angle_from_the_leaving_atom": 85}, {"atoms": "Si6–O8", "group": "OH", "length_ang": 1.633, "bond_order": 0.77, "charge": -0.93, "hydrogen_bonds_accepted": 0, "angle_from_the_leaving_atom": 91}, {"atoms": "Si6–F9", "group": "F", "length_ang": 1.627, "bond_order": 0.6, "charge": -0.6, "hydrogen_bonds_accepted": 0, "angle_from_the_leaving_atom": 84}, {"atoms": "Si6–F10", "group": "F", "length_ang": 1.672, "bond_order": 0.54, "charge": -0.64, "hydrogen_bonds_accepted": 0, "angle_from_the_leaving_atom": 175}], "imaginary_modes_counted_as_real_per_cm": ["7i"]}, {"point": "saddle 3", "what": "Between the two ends of its descents, Si6–O5 breaks.", "unstable_mode_per_cm": "121i", "that_mode_mostly_changes": ["O5–Si6"], "free_energy_at_25_C_kJ_per_mol": {"ωB97M-V": 29.5, "PBE0-D3(BJ)": 35.0, "r²SCAN-D4": 26.8, "LC-ωPBE-D3(BJ)": 41.3, "ωB97M-V in C-PCM": 29.1}, "energy_without_thermal_terms_by_ωB97M-V_kJ_per_mol": -53.4, "centre": "Si6", "centre's_charge": 2.01, "centre's_neighbours": [{"atoms": "Si6–O5", "group": "OH(Si), which leaves", "length_ang": 2.207, "bond_order": 0.23, "charge": -0.88, "hydrogen_bonds_accepted": 0}, {"atoms": "Si6–O7", "group": "OH", "length_ang": 1.649, "bond_order": 0.71, "charge": -0.88, "hydrogen_bonds_accepted": 1, "angle_from_the_leaving_atom": 81}, {"atoms": "Si6–O8", "group": "OH", "length_ang": 1.618, "bond_order": 0.8, "charge": -0.92, "hydrogen_bonds_accepted": 0, "angle_from_the_leaving_atom": 87}, {"atoms": "Si6–F9", "group": "F", "length_ang": 1.613, "bond_order": 0.62, "charge": -0.59, "hydrogen_bonds_accepted": 0, "angle_from_the_leaving_atom": 80}, {"atoms": "Si6–F10", "group": "F", "length_ang": 1.644, "bond_order": 0.57, "charge": -0.62, "hydrogen_bonds_accepted": 0, "angle_from_the_leaving_atom": 175}], "other_imaginary_modes_counted_as_real_per_cm": ["14i"]}, {"point": "the products' complex", "molecules": "SiH₄O₄ + SiH₂O₂F₂ + 6 H₂O", "free_energy_at_25_C_kJ_per_mol": {"ωB97M-V": 12.5, "PBE0-D3(BJ)": 7.0, "r²SCAN-D4": 3.2, "LC-ωPBE-D3(BJ)": 20.1, "ωB97M-V in C-PCM": 16.8}, "energy_without_thermal_terms_by_ωB97M-V_kJ_per_mol": -69.2, "centre": "Si6", "centre's_charge": 2.06, "centre's_neighbours": [{"atoms": "Si6–O5", "group": "OH(Si), which leaves", "length_ang": 5.074, "bond_order": 0, "charge": -0.92, "hydrogen_bonds_accepted": 1}, {"atoms": "Si6–O7", "group": "OH", "length_ang": 1.599, "bond_order": 0.82, "charge": -0.93, "hydrogen_bonds_accepted": 1}, {"atoms": "Si6–O8", "group": "OH", "length_ang": 1.61, "bond_order": 0.79, "charge": -0.91, "hydrogen_bonds_accepted": 1}, {"atoms": "Si6–F9", "group": "F", "length_ang": 1.605, "bond_order": 0.63, "charge": -0.58, "hydrogen_bonds_accepted": 0}, {"atoms": "Si6–F10", "group": "F", "length_ang": 1.6, "bond_order": 0.64, "charge": -0.58, "hydrogen_bonds_accepted": 0}]}], "barrier": {"at_25_C_kJ_per_mol": {"ωB97M-V": 30.9, "PBE0-D3(BJ)": 35.2, "r²SCAN-D4": 29.2, "LC-ωPBE-D3(BJ)": 41.3, "ωB97M-V in C-PCM": 40.9}, "range_over_the_methods_kJ_per_mol": 12.1, "that_range_as_percent_of_ωB97M-V's_barrier": 39, "by_ωB97M-V_it_runs": "from the separate reactants to saddle 2", "its_parts_by_ωB97M-V_kJ_per_mol": {"energy_in_a_vacuum": -37.4, "the_continuum": -12.0, "zero_point_energy": 17.4, "thermal_enthalpy": -6.6, "minus_T_times_entropy": 69.5}, "the_same_rise_by_the_structures'_B3LYP-D4_kJ_per_mol": 30.8}, "rates": [{"celsius": 25, "barrier_by_ωB97M-V_kJ_per_mol": 30.9, "log10_of_the_rate_per_second_with_1_mol_per_L_of_etchant": {"ωB97M-V": 7.4, "PBE0-D3(BJ)": 6.6, "r²SCAN-D4": 7.7, "LC-ωPBE-D3(BJ)": 5.6, "ωB97M-V in C-PCM": 5.6}, "log10_of_the_dilute_rate_constant_from_the_separate_reactants_by_ωB97M-V_L_per_mol_s": 7.4}, {"celsius": 80, "barrier_by_ωB97M-V_kJ_per_mol": 43.4, "log10_of_the_rate_per_second_with_1_mol_per_L_of_etchant": {"ωB97M-V": 6.4, "PBE0-D3(BJ)": 5.9, "r²SCAN-D4": 7.1, "LC-ωPBE-D3(BJ)": 5.0, "ωB97M-V in C-PCM": 4.8}}], "another_path": {"mechanism": "associative: the centre takes a new group, and the bond breaks afterwards", "points": ["the reactants' complex", "saddle 1", "intermediate 1", {"point": "saddle 4", "what": "Between the two ends of its descents, Si6–O5 breaks and H29 moves from O14 to O5.", "unstable_mode_per_cm": "119i", "that_mode_mostly_changes": ["O5–Si6"], "free_energy_at_25_C_kJ_per_mol": {"ωB97M-V": 32.7, "PBE0-D3(BJ)": 36.2, "r²SCAN-D4": 28.6, "LC-ωPBE-D3(BJ)": 43.6, "ωB97M-V in C-PCM": 31.8}, "energy_without_thermal_terms_by_ωB97M-V_kJ_per_mol": -52.5, "centre": "Si6", "centre's_charge": 2.0, "centre's_neighbours": [{"atoms": "Si6–O5", "group": "OH(Si), which leaves", "length_ang": 2.187, "bond_order": 0.24, "charge": -0.89, "hydrogen_bonds_accepted": 0}, {"atoms": "Si6–O7", "group": "OH", "length_ang": 1.649, "bond_order": 0.71, "charge": -0.88, "hydrogen_bonds_accepted": 1, "angle_from_the_leaving_atom": 81}, {"atoms": "Si6–O8", "group": "OH", "length_ang": 1.62, "bond_order": 0.8, "charge": -0.92, "hydrogen_bonds_accepted": 0, "angle_from_the_leaving_atom": 88}, {"atoms": "Si6–F9", "group": "F", "length_ang": 1.647, "bond_order": 0.57, "charge": -0.62, "hydrogen_bonds_accepted": 0, "angle_from_the_leaving_atom": 175}, {"atoms": "Si6–F10", "group": "F", "length_ang": 1.614, "bond_order": 0.61, "charge": -0.59, "hydrogen_bonds_accepted": 0, "angle_from_the_leaving_atom": 81}], "other_changing_bonds": [{"atoms": "O5–H29", "length_ang": 1.039, "bond_order": 0.62}, {"atoms": "O14–H29", "length_ang": 1.496, "bond_order": 0.21}]}, "the products' complex"], "barrier_at_25_C_kJ_per_mol": {"ωB97M-V": 32.7, "PBE0-D3(BJ)": 36.5, "r²SCAN-D4": 30.9, "LC-ωPBE-D3(BJ)": 43.6, "ωB97M-V in C-PCM": 40.9}}, "net_reaction": {"about": "That bond's reaction with the neutral reagent, between separate molecules in the continuum with no explicit water, each at 1 mol/L but for water, which is pure. Against eight measured equilibria, ωB97M-V's net reactions are 28 kJ/mol (109%) too favourable for the four in which HF replaces a borate's OH, and 6 (47%) off on average for the rest. Against the NBS tables (Wagman et al., J. Phys. Chem. Ref. Data 11, Suppl. 2, 1982), ωB97M-V in SMD hydrates a lone HF 14 kJ/mol (43%) too weakly, and a water 4 kJ/mol (16%) too strongly, which by itself makes the side with HF too high.", "smiles": "F + O[Si](O)(O)O[Si](O)(O)F >> O[Si](O)(F)F + O[Si](O)(O)O", "free_energy_at_25_C_kJ_per_mol": {"ωB97M-V": -26.9, "PBE0-D3(BJ)": -25.4, "r²SCAN-D4": -29.9, "LC-ωPBE-D3(BJ)": -23.7, "CCSD(T)": -26.3, "ωB97M-V in C-PCM": -23.3}, "energy_without_thermal_terms_by_ωB97M-V_kJ_per_mol": -18.4}, "starts_in_the_search": 10126, "series": ["Si–OSi(OH)₃, with OH or F on the centre, in which what changes is the number of F groups on the centre", "M(OH)₂F–OM(OH)₃, in which what changes is the element M", "Si(OH)₂F–OSi(OH)₃ with each etchant"], "structures_ang": {"the separate cluster": ["O -1.373 -2.008 1.056", "Si -1.193 -0.834 -0.059", "O -0.459 -1.336 -1.431", "O -2.723 -0.322 -0.278", "O -0.245 0.373 0.488", "Si 1.176 1.127 0.499", "O 1.483 1.993 -0.837", "O 2.341 0.025 0.709", "F 1.125 2.130 1.755", "H -0.593 -2.498 1.358", "H -0.848 -2.066 -1.935", "H -2.898 0.391 -0.910", "H 0.929 2.752 -1.075", "H 3.277 0.275 0.660"], "the reactants' complex": ["O 0.107 -1.559 0.661", "Si 0.931 -0.538 1.642", "O 0.665 -0.822 3.224", "O 2.523 -0.739 1.402", "O 0.489 1.001 1.285", "Si -0.696 2.048 0.954", "O -0.840 2.357 -0.619", "O -2.132 1.540 1.523", "F -0.303 3.410 1.721", "F -2.517 -0.478 -2.505", "O -0.264 -0.497 -3.276", "O 1.170 -2.213 -1.758", "O 1.141 1.600 -2.227", "O -2.443 -1.001 0.162", "O 2.955 -0.217 -1.235", "O -1.784 0.289 3.910", "H -0.865 -1.382 0.478", "H -0.189 -0.487 3.585", "H 2.837 -0.557 0.480", "H -0.085 2.112 -1.223", "H -2.128 1.146 2.434", "H -1.517 -0.477 -2.844", "H 0.225 -1.216 -2.795", "H 0.200 0.333 -2.998", "H 1.309 -3.161 -1.903", "H 0.771 -2.116 -0.858", "H 1.873 1.053 -1.846", "H 1.563 2.275 -2.780", "H -2.581 -0.139 0.600", "H -2.516 -0.811 -0.799", "H 3.840 -0.239 -1.630", "H 2.484 -1.020 -1.568", "H -1.755 0.874 4.685", "H -2.468 -0.369 4.118"], "saddle 1": ["O 2.403 -0.650 1.886", "Si 0.804 -0.885 2.073", "O 0.367 -2.263 1.304", "O 0.462 -1.082 3.661", "O -0.009 0.361 1.432", "Si -1.144 1.516 1.389", "O -1.077 2.492 0.063", "O -2.545 1.275 2.206", "F -0.497 2.596 2.441", "F -2.152 0.175 -0.051", "O 0.003 1.404 -3.356", "O 1.083 -1.964 -1.332", "O -0.977 -0.578 -2.097", "O -2.251 -2.321 0.869", "O 2.814 0.110 -0.698", "O 1.431 2.455 -1.333", "H 2.691 -0.342 0.989", "H -0.620 -2.386 1.179", "H 0.596 -0.337 4.266", "H -1.535 2.137 -0.715", "H -3.166 0.677 1.763", "H -0.665 2.049 -3.638", "H 0.556 1.870 -2.668", "H -0.612 0.242 -2.613", "H 1.290 -2.767 -1.835", "H 0.878 -2.252 -0.408", "H -0.181 -1.147 -1.820", "H -1.454 -0.253 -1.244", "H -2.329 -1.389 0.550", "H -2.784 -2.364 1.678", "H 3.706 0.075 -1.076", "H 2.321 -0.642 -1.102", "H 0.673 2.535 -0.719", "H 1.921 1.651 -1.046"], "intermediate 1": ["O -2.137 0.469 1.572", "Si -1.122 1.249 0.555", "O 0.147 1.852 1.402", "O -1.901 2.542 -0.087", "O -0.541 0.233 -0.559", "Si -0.988 -0.670 -1.873", "O -0.483 -0.107 -3.372", "O -1.813 -2.099 -1.540", "F 0.475 -1.573 -1.797", "F -2.494 0.167 -2.049", "O 0.679 0.302 3.594", "O -1.570 -2.241 1.256", "O 1.678 1.655 -2.771", "O 0.864 -1.814 2.146", "O 2.343 1.586 -0.121", "O 2.267 -1.160 0.163", "H -2.037 -0.510 1.601", "H 1.006 1.859 0.899", "H -2.620 2.346 -0.708", "H -1.140 0.452 -3.812", "H -2.774 -2.006 -1.610", "H 1.662 -1.336 -0.593", "H 1.525 0.543 4.003", "H 0.522 0.975 2.887", "H -1.659 -2.355 0.279", "H -2.053 -2.977 1.663", "H 1.376 2.534 -3.048", "H 0.947 1.048 -3.024", "H 0.795 -0.996 2.763", "H -0.064 -2.016 1.798", "H 2.108 1.657 -1.084", "H 3.151 2.108 0.000", "H 1.460 -1.533 1.326", "H 2.389 -0.180 0.142"], "saddle 2": ["O -2.526 1.127 -0.643", "Si -0.954 0.766 -0.832", "O -0.687 -0.800 -1.214", "O -0.347 1.726 -1.992", "O -0.215 1.094 0.622", "Si -0.738 1.403 2.417", "O -0.194 -0.147 2.724", "O -2.284 1.750 1.992", "F 0.383 2.592 2.404", "F -1.059 1.695 4.047", "O -0.018 -2.185 0.974", "O 2.578 -1.714 0.318", "O 1.895 -1.316 -2.389", "O 2.206 0.936 0.444", "O -4.414 -0.657 -1.114", "O 2.330 1.349 -2.241", "H -3.231 0.440 -0.830", "H -0.528 -1.417 -0.450", "H 0.625 1.682 -2.179", "H -0.251 -0.405 3.657", "H -2.543 1.621 1.054", "H 2.429 -0.037 0.467", "H -0.136 -1.501 1.684", "H -0.455 -2.991 1.287", "H 3.258 -2.196 0.813", "H 1.705 -2.055 0.632", "H 0.949 -1.205 -2.164", "H 2.293 -1.570 -1.528", "H 0.942 1.028 0.555", "H 2.432 1.226 -0.476", "H -4.229 -1.502 -0.672", "H -4.473 -0.883 -2.056", "H 2.945 1.768 -2.862", "H 2.313 0.377 -2.450"], "intermediate 2": ["O -2.511 1.123 -0.621", "Si -0.944 0.762 -0.835", "O -0.669 -0.804 -1.197", "O -0.330 1.721 -1.984", "O -0.223 1.103 0.639", "Si -0.789 1.403 2.500", "O -0.218 -0.137 2.763", "O -2.315 1.724 2.015", "F 0.322 2.591 2.466", "F -1.135 1.684 4.112", "O 0.009 -2.168 0.992", "O 2.619 -1.738 0.305", "O 1.905 -1.343 -2.381", "O 2.288 0.974 0.441", "O -4.422 -0.600 -1.177", "O 2.312 1.331 -2.322", "H -3.226 0.455 -0.841", "H -0.505 -1.415 -0.426", "H 0.640 1.654 -2.194", "H -0.264 -0.423 3.689", "H -2.549 1.593 1.070", "H 2.505 0.008 0.460", "H -0.119 -1.489 1.702", "H -0.427 -2.977 1.299", "H 3.291 -2.264 0.763", "H 1.743 -2.055 0.633", "H 0.959 -1.232 -2.155", "H 2.306 -1.584 -1.518", "H 0.828 1.066 0.591", "H 2.487 1.251 -0.481", "H -4.309 -1.433 -0.691", "H -4.415 -0.860 -2.112", "H 2.859 1.728 -3.016", "H 2.298 0.350 -2.487"], "saddle 3": ["O -2.396 1.251 -0.629", "Si -0.867 0.754 -0.880", "O -0.739 -0.859 -1.121", "O -0.242 1.538 -2.156", "O -0.099 1.167 0.528", "Si -0.735 1.643 2.587", "O -0.080 0.154 2.856", "O -2.225 1.842 1.991", "F 0.338 2.826 2.357", "F -1.083 2.029 4.147", "O -0.140 -2.044 1.218", "O 2.486 -1.937 0.440", "O 1.752 -1.711 -2.256", "O 2.465 0.826 0.355", "O -4.488 -0.140 -1.446", "O 2.373 0.919 -2.453", "H -3.176 0.711 -0.949", "H -0.622 -1.403 -0.297", "H 0.717 1.387 -2.366", "H -0.042 -0.110 3.790", "H -2.410 1.675 1.035", "H 2.580 -0.150 0.456", "H -0.178 -1.298 1.863", "H -0.623 -2.781 1.621", "H 3.104 -2.511 0.915", "H 1.590 -2.127 0.809", "H 0.823 -1.499 -2.028", "H 2.149 -1.908 -1.379", "H 0.916 1.061 0.510", "H 2.634 0.989 -0.598", "H -4.645 -0.914 -0.882", "H -4.356 -0.508 -2.335", "H 2.941 1.195 -3.188", "H 2.277 -0.068 -2.517"], "the products' complex": ["O -1.213 0.090 -1.639", "Si 0.193 0.640 -2.296", "O 1.057 -0.655 -2.758", "O -0.076 1.613 -3.585", "O 0.981 1.632 -1.263", "Si -1.587 -1.753 1.511", "O -1.751 -0.231 1.973", "O -1.372 -1.997 -0.066", "F -0.389 -2.475 2.298", "F -2.889 -2.565 1.968", "O 0.997 -2.864 -1.198", "O -2.581 1.672 -0.041", "O -0.579 3.563 0.012", "O 2.159 0.665 0.914", "O 2.386 -2.001 1.022", "O 0.196 1.272 2.687", "H -1.775 0.738 -1.108", "H 1.052 -1.485 -2.214", "H -0.616 1.272 -4.313", "H -0.963 0.346 2.280", "H -1.326 -1.212 -0.695", "H 2.277 -0.326 0.939", "H 1.072 -3.744 -1.598", "H 0.097 -2.812 -0.807", "H -1.950 2.427 0.053", "H -2.436 1.120 0.753", "H 0.039 2.977 -0.482", "H -0.728 4.321 -0.572", "H 1.446 1.239 -0.472", "H 3.037 1.044 1.072", "H 1.807 -2.285 1.746", "H 1.963 -2.375 0.213", "H 0.963 1.080 2.087", "H 0.510 1.068 3.581"], "saddle 4": ["O -3.098 0.114 -0.492", "Si -1.475 0.164 -0.714", "O -0.815 -1.290 -1.067", "O -1.137 1.210 -1.898", "O -0.976 0.649 0.780", "Si -1.810 0.746 2.800", "O -0.844 -0.577 2.995", "O -3.281 0.663 2.127", "F -2.321 0.883 4.359", "F -1.038 2.162 2.764", "O 1.636 -1.415 -2.327", "O 2.440 -1.568 0.384", "O -0.085 -2.506 1.192", "O 1.531 0.950 1.007", "O 2.392 2.630 -0.979", "O 1.290 1.171 -3.037", "H -3.714 -0.131 -1.198", "H -0.600 -1.860 -0.276", "H -0.253 1.207 -2.356", "H -0.804 -0.916 3.904", "H -3.382 0.489 1.165", "H 1.933 0.071 0.787", "H 0.708 -1.478 -1.999", "H 1.745 -2.137 -2.965", "H 1.641 -2.027 0.721", "H 2.317 -1.573 -0.589", "H -0.397 -3.380 1.468", "H -0.383 -1.871 1.887", "H 0.049 0.791 0.877", "H 1.858 1.577 0.314", "H 2.030 2.181 -1.779", "H 1.936 3.485 -0.944", "H 1.535 0.217 -2.928", "H 1.368 1.372 -3.982"]}, "run_times": ["search by a learned potential (OrbMol-v2) plus a model of solvation (34 atoms): 809 s on 32 vCPUs (AMD EPYC).", "convergence of saddles, with the descents to their ends, by B3LYP-D4 in C-PCM water, in PySCF, 4 runs (34 atoms): 997 to 1,579 s each on 16 vCPUs (AMD EPYC).", "relaxation of the lowest candidates by B3LYP-D4 in C-PCM water, in PySCF, 6 runs (34 atoms): 81 to 810 s each on 16 vCPUs (AMD EPYC).", "vibrations by B3LYP-D4 in C-PCM water, in PySCF, 9 runs (34 atoms): 980 to 1,692 s each on 32 vCPUs (AMD EPYC, Intel Xeon).", "def2-TZVPD single points in PySCF, in four functionals in SMD water, and in ωB97M-V also in C-PCM and a vacuum, 9 runs (34 atoms): 847 to 1,657 s each on 8 vCPUs (AMD EPYC, Intel Xeon).", "search by a learned potential (OrbMol-v2) plus a model of solvation, 3 runs (14 to 20 atoms): 110 to 680 s each on 16 vCPUs (Intel Xeon).", "relaxation of the lowest candidates by B3LYP-D4 in C-PCM water, in PySCF (14 atoms): 283 s on 8 vCPUs (AMD EPYC).", "vibrations by B3LYP-D4 in C-PCM water, in PySCF, 2 runs (14 to 20 atoms): 184 to 299 s each on 16 vCPUs (AMD EPYC, Intel Xeon).", "relaxation of the lowest candidates by B3LYP-D4 in C-PCM water, in PySCF, 8 runs (2 to 20 atoms): 12 to 297 s each on 4 vCPUs (AMD EPYC, Intel Xeon).", "search by a learned potential (OrbMol-v2) plus a model of solvation, 3 runs (2 to 9 atoms): 11 to 208 s each on 4 vCPUs (AMD EPYC).", "vibrations by B3LYP-D4 in C-PCM water, in PySCF, 3 runs (2 to 9 atoms): 7 to 62 s each on 4 vCPUs (AMD EPYC).", "def2-TZVPD single points in PySCF, in four functionals in SMD water, and in ωB97M-V also in C-PCM and a vacuum, 5 runs (2 to 20 atoms): 11 to 288 s each on 4 vCPUs (AMD EPYC, Intel Xeon)."]}